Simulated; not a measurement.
{"guest": "Ge", "face": "Al₃Sc(111)", "about": "Ge in place of Sc, from the face inwards. That bears on whether it gathers at the face of a growing film of Al3Sc, or is buried in it. The face was cut from the crystal with a = 4.09 Å, with Al and Sc outermost.", "method": "Plane-wave PAW DFT in VASP 6.6.1, with its usual datasets at 450 eV. rev-vdW-DF2 made the structures, from the proposals of the learned potential PET-MAD. RPBE, BEEF-vdW and r²SCAN+rVV10 are single points on those, with all lengths scaled to each one's own lattice. The face is an ideal one, in a small cell with no other defect, and energies are electronic unless they say otherwise. The slab is Al54Sc18, 12.0 Å thick with its lowest 24 atoms held, in a cell of 0.87 nm² by 25.3 Å. Its k-mesh is 2×2 shifted for structures and 4×4 shifted for energies, which are extrapolated from a Gaussian smearing of 0.2 eV, and have a dipole correction. The slab's runs have no spin, and each state was tested for a magnet from one start in rev-vdW-DF2. Against rev-vdW-DF2's, lengths are +1.1% in RPBE, +0.1% in BEEF-vdW, -0.3% in r²SCAN+rVV10. The guest is counted from solid Ge, and the atom that it replaces from solid Sc, which needn't be in equilibrium with this compound.", "search": "One Sc atom was replaced in each of 3 of its planes. At each site, PET-MAD relaxed 32 starts up to 1.5 Å off the site, and DFT the lowest one or two that stayed within 2.4 Å of it and left the other atoms on theirs. Any structure in which whole planes of the film had slid was set aside, even if lower, since these values are for the unfaulted film. The guest may be lower between the atoms, on top of the face, or where a neighbour has filled the site, none of which is sought here, and nor is any barrier.", "known_errors": ["Our check against measurements, mostly quoted ones, had only lone atoms in pure metals, with no halogen and only two on a lattice site. It added the interstitials' zero-point energies. For the deepest H's energy against the enthalpy of solution in the bulk, in 14 cases (H), rev-vdW-DF2 was off by a mean 0.11 eV (24% of their mean size), and by 21% in the changes between them, which met our mark. The first figure is 42% in RPBE, 52% in BEEF-vdW and 23% in r²SCAN+rVV10. For the face's state against the deepest, beside the enthalpy of segregation, in 15 cases (C, S, Si and H), rev-vdW-DF2 was off by a mean 0.29 eV (23% of their mean size), and by 56% in the changes between them, which missed our mark. The first figure is 25% in RPBE, 25% in BEEF-vdW and 30% in r²SCAN+rVV10. Those on a lattice site were off by 0.70 eV (50%) and 0.75 eV (79%), against measurements that we had marked beforehand as weak.", "In random samples, the differences between a case's states and tops moved by a mean 0.01 eV (1% of their mean size) and at most 0.10 eV, in 174 cases, with two more k-points each way in rev-vdW-DF2. Lone atoms' formation energies then moved by a mean 0.01 eV (1% of their mean size) and at most 0.14 eV, in 171 cases. The Bader charges' grid wasn't tested.", "Our DFT code, a second code with its own datasets, differed on the energies between states and tops by a mean 0.02 eV (1% of their mean size) and at most 0.14 eV, in 122 cases, and in r²SCAN+rVV10 by a mean 0.02 eV (1% of their mean size) and at most 0.15 eV, in 122 cases. It didn't repeat the formation energies.", "On lattice sites, a larger slab moved those differences in rev-vdW-DF2 by a mean 0.11 eV (13% of their mean size) and at most 0.53 eV, in 18 cases, and the formation energies by a mean 0.09 eV (5% of their mean size) and at most 0.59 eV, in 20 cases.", "Between the atoms, a larger slab moved those differences in rev-vdW-DF2 by a mean 0.08 eV (4% of their mean size) and at most 0.37 eV, in 9 cases, and the formation energies by a mean 0.05 eV (4% of their mean size) and at most 0.20 eV, in 9 cases.", "With three times the starts, on the same potential, 1 of 119 states and 1 of 15 tops were new or over 0.05 eV lower."], "sites": [{"site_under_the_outermost_atoms_Å": 0.2, "the_guest_lies": "in the site", "formation_energy_eV": {"rev-vdW-DF2": 1.93, "RPBE": 1.89, "BEEF-vdW": 1.96, "r²SCAN+rVV10": 2.23, "range": "0.34 eV, 17% of their mean size", "signs": "agree"}, "energy_over_that_at_4.9_Å_eV": {"rev-vdW-DF2": -1.04, "RPBE": -0.94, "BEEF-vdW": -1.06, "r²SCAN+rVV10": -1.15, "range": "0.21 eV, 20% of their mean size", "signs": "agree"}, "in_rev-vdW-DF2": {"move_off_the_site_Å": 0.58, "height_over_the_clean_face's_outermost_atoms_Å": 0.02, "nearest_neighbours_Å": {"Al": [2.63, 2.63, 2.84, 2.85, 2.94, 2.96]}, "bader_charge_e": -1.01, "largest_move_of_a_film_atom_Å": 0.19, "it_and_its_neighbours_Å": "Ge 0.00 0.00 0.02; Al -0.21 2.62 0.00; Al 2.39 1.11 0.00; Al -1.08 0.97 -2.42; Al 1.41 -0.46 -2.42; Al -2.74 1.05 -0.12; Al 2.31 -1.86 -0.13"}}, {"site_under_the_outermost_atoms_Å": 2.6, "the_guest_lies": "in the site", "formation_energy_eV": {"rev-vdW-DF2": 2.48, "RPBE": 2.41, "BEEF-vdW": 2.56, "r²SCAN+rVV10": 2.92, "range": "0.51 eV, 20% of their mean size", "signs": "agree"}, "energy_over_that_at_4.9_Å_eV": {"rev-vdW-DF2": -0.49, "RPBE": -0.42, "BEEF-vdW": -0.46, "r²SCAN+rVV10": -0.46, "range": "0.07 eV, 15% of their mean size", "signs": "agree"}, "in_rev-vdW-DF2": {"move_off_the_site_Å": 0.55, "height_over_the_clean_face's_outermost_atoms_Å": -2.04, "nearest_neighbours_Å": {"Al": [2.79, 2.79, 2.83, 2.87, 2.87, 2.89, 2.89, 2.91, 2.91, 3.26, 3.28, 3.28]}, "bader_charge_e": -0.84, "largest_move_of_a_film_atom_Å": 0.22, "it_and_its_neighbours_Å": "Ge 0.00 0.00 -2.04; Al 0.85 -1.46 0.18; Al -1.69 0.00 0.18; Al 0.86 1.49 0.21; Al 2.45 -1.43 -2.52; Al -2.46 1.40 -2.53; Al 0.02 -2.85 -2.54; Al -2.47 -1.41 -2.54; Al 2.47 1.46 -2.54; Al 0.03 2.87 -2.53; Al -0.81 -1.39 -4.87; Al 1.63 0.01 -4.88; Al -0.81 1.42 -4.88"}}, {"site_under_the_outermost_atoms_Å": 4.9, "the_guest_lies": "in the site", "formation_energy_eV": {"rev-vdW-DF2": 2.97, "RPBE": 2.83, "BEEF-vdW": 3.02, "r²SCAN+rVV10": 3.38, "range": "0.55 eV, 18% of their mean size", "signs": "agree"}, "in_rev-vdW-DF2": {"move_off_the_site_Å": 0.37, "height_over_the_clean_face's_outermost_atoms_Å": -4.54, "nearest_neighbours_Å": {"Al": [2.69, 2.69, 2.69, 2.88, 2.88, 2.88, 2.88, 2.9, 2.9, 3.17, 3.17, 3.17]}, "bader_charge_e": -0.92, "largest_move_of_a_film_atom_Å": 0.09, "it_and_its_neighbours_Å": "Ge 0.00 0.00 -4.54; Al 0.83 -1.46 -2.44; Al -1.68 -0.01 -2.44; Al 0.83 1.44 -2.42; Al 2.47 -1.44 -4.93; Al -2.48 1.42 -4.93; Al 2.47 1.43 -4.93; Al 0.00 2.86 -4.93; Al -0.01 -2.87 -4.93; Al -2.48 -1.44 -4.93; Al 1.63 0.00 -7.26; Al -0.82 1.41 -7.26; Al -0.82 -1.42 -7.26"}}], "run_times": ["rev-vdW-DF2 single points on a crystal at several volumes in VASP, 3 runs (2 to 4 atoms): 396 to 756 s each on 16 vCPUs (AMD EPYC).", "RPBE single points on a crystal at several volumes in VASP, 3 runs (2 to 4 atoms): 30 to 56 s each on 16 vCPUs (AMD EPYC).", "BEEF-vdW single points on a crystal at several volumes in VASP, 3 runs (2 to 4 atoms): 408 to 589 s each on 16 vCPUs (AMD EPYC).", "r²SCAN+rVV10 single points on a crystal at several volumes in VASP, 3 runs (2 to 4 atoms): 170 to 231 s each on 16 vCPUs (AMD EPYC).", "a search with the learned potential PET-MAD, 4 runs (72 atoms): 64 to 70 s each on 16 vCPUs (AMD EPYC).", "rev-vdW-DF2 relaxation of a slab in VASP, with the learned potential PET-MAD choosing the steps, 5 runs (72 atoms): 397 to 754 s each on 16 vCPUs (AMD EPYC, Intel Xeon).", "rev-vdW-DF2 single point on a slab in VASP, with Bader's charges by critic2, 4 runs (72 atoms): 544 to 803 s each on 16 vCPUs (AMD EPYC).", "RPBE, BEEF-vdW and r²SCAN+rVV10 single points on a slab in VASP, 4 runs (72 atoms): 2,658 to 4,231 s each on 16 vCPUs (AMD EPYC, Intel Xeon).", "rev-vdW-DF2 test for spin in VASP, 4 runs (72 atoms): 769 to 4,630 s each on 16 vCPUs (AMD EPYC)."]}